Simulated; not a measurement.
{"formula": "TiN", "space_group": "R3m", "property": "optical response and colour of a metal", "method": {"name": "r²SCAN", "program": "dft", "known_error": "In our tests on 21 metals, its reflectance near 633 nm missed the measured one by 4 percentage points in the median, but by 19 to 28 in copper, TiN and AuAl₂, and in an earlier test by 38 in VN."}, "notes": ["The spectrum is that of independent particles, without local fields or spin–orbit coupling. The free electrons' damping isn't calculated, but taken as 0.1 eV. The transitions between bands are smeared by 0.1 eV, and their lifetimes, which would smooth peaks and dips, are left out.", "A reflectance is a flat surface's at normal incidence, and the colour is that of its mirror reflection in daylight. They and ε are means over polarisations. The film is free-standing and has that mean ε, and the sunlight is AM1.5G. The sphere is far smaller than the wavelength, and a value for a range is a mean over photon energy. The dip is the lowest clear local minimum from 390 to 750 nm, and its place is only rough.", "The lowest plasmon is taken as the first energy at which ε₁ rises through zero with an ε₂ under 2, or under 5 if that zero is sharp. The strongest peak of energy loss can lie far higher. Over 8 eV ε₁ often grazes zero, so the plasmon can be many eV wide, and another zero could have counted. Its energy hasn't been tested against measurement."], "caution": "The crystal's structure or ground state is in some doubt; see the notes after the results.", "structure": {"cell": {"a": 2.945, "c": 15.333}, "sites": [["Ti", "3a", 0, 0, 0], ["Ti", "3a", 0, 0, 0.1763], ["N", "3a", 0, 0, 0.419], ["N", "3a", 0, 0, 0.5917]], "relaxed_in": "r²SCAN", "starting_structure": "a calculated one from the Alexandria database"}, "values": {"unscreened_plasma_energy_of_free_electrons_eV": 1.8, "least_unscreened_plasma_energy_over_polarisations_eV": 1.6, "polarisation_of_plasmon_and_onset": "across c", "lowest_plasmon_eV": 13.23, "interband_onset_eV": null, "reflectance_percent": {"450 nm": 33, "550 nm": 54, "633 nm": 58, "650 nm": 59}, "permittivity_at_633_nm": {"ε1": -5.4, "ε2": 17}, "dip_in_reflectance": {"wavelength_nm": 440, "reflectance_percent": 32}, "interband_ε2": {"0.5 eV": 11, "0.75 eV": 31, "1 eV": 57, "1.25 eV": 41, "1.5 eV": 38, "2 eV": 17, "3 eV": 7.6, "5 eV": 7.5}, "plasmonic_quality_−ε1/ε2_at_633_nm": 0.31, "colour_CIELAB": {"L*": 78, "a*": -1, "b*": 21, "C*": 22}, "sunlight_absorbed_by_an_opaque_piece_percent": 44, "daylight_through_a_10_nm_film_percent": 34, "width_of_hyperbolic_range_eV": 0.0, "absorption_of_a_small_sphere_in_water_um2_per_um3": {"400 to 700 nm": 21, "700 to 1350 nm": 3.8}, "mean_interband_ε2_from_800_to_2500_nm": 39}, "measured": ["Measured on TiN (Fm-3m): plasma energy 7 eV."], "ground_state": {"method": "r²SCAN", "program": "dft", "energy_above_hull_meV_per_atom": 105, "magnetic_order": "none"}, "notes_on_the_results": {"notes": ["The free electrons' plasma energy is 1.80 eV (1.9 across c and 1.6 along c). The plasmon is given for light polarised across c, where the crystal conducts best. That polarisation's ε₁ first rises through zero at 0.26 eV, but with an ε₂ of 34 that is too damped to count as a plasmon. The lowest zero that is sharp, or has little loss, is the plasmon at 13.23 eV.", "Up to 8 eV, the mean ε₂ of the transitions between bands has local peaks of 57 at 1.0 eV, 11 at 4.1 eV and 9.8 at 6.8 eV. For light polarised across c, the ε₂ of the transitions between bands is already over 1 at 0.3 eV, the lowest energy that is looked at, so no onset is given. A clear window, in which it stays under 1 just above the plasmon, is looked for only where the plasmon lies under 5 eV.", "At 633 nm, depending on the polarisation, it reflects 57% across c and 61% along c, a contrast of 4 points.", "Between 0.5 and 5 eV, a small sphere of it in water absorbs with its most prominent peak at 2.48 eV, where its cross-section for each volume is 30 μm² per μm³ and ε is −0.57 + 7.1i for the polarisation that absorbs most. By 5 eV that cross-section has risen further, to 40. The sphere's plasmon needs ε₁ near −3.5 and a small ε₂.", "From 6.85 eV to 7.72 eV, ε₁ is negative for one polarisation and positive for another, and that is the widest of several such stretches. But to count as hyperbolic it has to be larger in size than ε₂ in both, and no such range is 0.05 eV wide. Within that stretch it comes nearest at 7.00 eV, where ε is 0.91 + 8.4i across c and −1.4 + 11i along c.", "The remaining notes are on the crystal's structure and ground state.", "The crystal lies 105 meV per atom above another structure of this formula, a measured one (COD 1100036) in space group Fm-3m.", "The ground state's bands, in r²SCAN, touch or overlap only slightly, and that functional can close a real gap."]}, "run_times": {"this_property": ["r²SCAN single point with independent-particle optics (4 atoms, 1,728 k-points, 42 bands, k·p interpolation between the k-points): 27 s on 4 vCPUs (AMD EPYC)."]}}